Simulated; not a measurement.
{"formula": "AgW2O2F9", "space_group": "P2/c", "property": "band gap under pressure", "method": {"name": "r²SCAN+rVV10, from cells of slightly less and more volume with the shape and atoms relaxed, at 0 K", "program": "dft", "known_error": "In our tests of r²SCAN on nine mostly stiff crystals without moments, the gap's dE/d ln V was on average 1.0 eV from the measured one and its dE/dP 7 meV per GPa, though a soft crystal's error per GPa can be many times that."}, "notes": ["Its molecules, chains or layers are only weakly bound to one another, so the modulus, and any slope per GPa, is rough.", "The slopes leave out spin–orbit coupling, which can change them.", "The remaining notes are on the crystal's structure and ground state.", "r²SCAN+rVV10 puts Cu's and Ag's filled d levels too high, so such a compound's gap is typically 1 to 2 eV too narrow, and can close.", "With spin–orbit coupling a gap in r²SCAN+rVV10 is usually too narrow, so it needn't be nearer the real one than the gap without."], "structure": {"cell": {"a": 5.22, "b": 4.872, "c": 14.973, "beta": 104.08}, "sites": [["Ag", "2e", 0, 0.1601, 0.25], ["W", "4g", 0.3609, 0.2738, 0.6124], ["O", "4g", 0.2519, 0.3981, 0.5053], ["F", "2f", 0.5, 0.8959, 0.25], ["F", "4g", 0.1012, 0.4122, 0.6682], ["F", "4g", 0.1712, 0.0558, 0.1006], ["F", "4g", 0.3427, 0.0812, 0.9012], ["F", "4g", 0.4228, 0.4362, 0.3334]], "relaxed_in": "r²SCAN+rVV10", "starting_structure": "a guess, made by putting other elements into another crystal's structure, and relaxing or resizing it with learned potentials"}, "values": {"gap_slope_with_pressure_meV_per_GPa": -61.8, "gap_slope_with_log_volume_eV": 1.49, "least_direct_gap_slope_with_log_volume_eV": 1.49, "hydrostatic_bulk_modulus_GPa": 24.1}, "ground_state": {"method": "r²SCAN+rVV10", "program": "dft", "energy_above_hull_meV_per_atom": 0, "band_gap_eV": 3.25, "band_gap_with_spin_orbit_eV": 3.04, "magnetic_order": "none"}, "notes_on_the_results": {"notes": ["With 2% less and more volume (steps of 0.02 in ln V), and the shape and atoms relaxed, the pressure changes by +0.53 and −0.43 GPa, which is a bulk modulus of 24.1 GPa. Each 1% of volume changes a by 0.20%, b by 0.37% and c by 0.42%, and the angles too.", "The r²SCAN+rVV10 gap changes by −31 meV when squeezed and by +28 meV when stretched, so dE/d ln V is 1.49 eV and dE/dP is −61.8 meV per GPa.", "The gap stays direct, so the least direct gap has nearly the same slope."]}, "run_times": {"this_property": ["r²SCAN+rVV10 relaxation in a fixed cell, 9 runs (28 atoms, 112 k-points): from 15 s (3 steps) to 80 s (5 steps) on 16 vCPUs, summing to 5.5 min.", "r²SCAN+rVV10 single point with band energies, 3 runs (28 atoms, 32 k-points, bands at 50 k-points): 9 to 15 s each on 16 vCPUs, summing to 39 s.", "Together these used 98 vCPU-minutes."]}}